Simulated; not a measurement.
{"formula": "Nd3CBr5", "space_group": "P-1", "property": "electric field gradients and quadrupole couplings", "method": {"name": "r²SCAN+rVV10", "program": "our DFT code", "known_error": "In our tests on 74 crystals, 83 quadrupole couplings of various elements lay typically 10% from the measured ones, and within 25% four times in five, though small ones can be far off."}, "notes": ["The gradients are for atoms at rest. Vzz is the tensor's principal value of largest size. A coupling is the size of eQVzz/h, for the isotope's tabulated quadrupole moment Q (Stone, IAEA, INDC(NDS)-0833, 2021). A site's number counts its element's sites in the structure's order.", "Any hyperfine field from the 4f moments of Nd is left out.", "The remaining notes are on the crystal's structure and ground state.", "Nd is calculated as trivalent, with its 4f electrons held in the core, so their moment and levels are left out. Its PAW file is pslibrary's, regenerated with an added f projector that was set by agreement with VASP.", "Nd is really divalent in salts such as its diiodide, but is held trivalent here. So this crystal may really lie above a mixture that holds Nd²⁺."], "caution": "Some of these results are doubtful; see the notes after them.", "values": {"sites": {"Nd1": {"Vzz_1e21_V_per_m2": null}, "Nd2": {"Vzz_1e21_V_per_m2": null}, "Nd3": {"Vzz_1e21_V_per_m2": null}, "C": {"Vzz_1e21_V_per_m2": -2.44, "asymmetry": 0.01}, "Br1": {"Vzz_1e21_V_per_m2": 9.0, "asymmetry": 0.94, "Vzz_axis": "towards a neighbouring Nd", "isotope": "79Br", "quadrupole_coupling_size_MHz": 67.2, "highest_NQR_line_MHz": 38.2}, "Br2": {"Vzz_1e21_V_per_m2": -2.61, "asymmetry": 0.63, "Vzz_axis": "at 55° to its shortest bond (to Nd)", "isotope": "79Br", "quadrupole_coupling_size_MHz": 19.5, "highest_NQR_line_MHz": 10.4}, "Br3": {"Vzz_1e21_V_per_m2": -11.0, "asymmetry": 0.64, "Vzz_axis": "at 86° to its shortest bond (to Nd)", "isotope": "79Br", "quadrupole_coupling_size_MHz": 82.2, "highest_NQR_line_MHz": 43.8}, "Br4": {"Vzz_1e21_V_per_m2": -6.17, "asymmetry": 0.25, "Vzz_axis": "at 86° to its shortest bond (to Nd)", "isotope": "79Br", "quadrupole_coupling_size_MHz": 46.1, "highest_NQR_line_MHz": 23.3}, "Br5": {"Vzz_1e21_V_per_m2": 5.86, "asymmetry": 0.53, "Vzz_axis": "towards a neighbouring Nd", "isotope": "79Br", "quadrupole_coupling_size_MHz": 43.7, "highest_NQR_line_MHz": 22.9}}}, "structure": {"cell": {"a": 7.519, "b": 8.983, "c": 9.057, "alpha": 108.2, "beta": 97.65, "gamma": 106.08}, "sites": [["Nd", "2i", 0.0248, 0.2143, 0.4158], ["Nd", "2i", 0.1115, 0.5415, 0.2642], ["Nd", "2i", 0.3996, 0.658, 0.7043], ["C", "2i", 0.0941, 0.5346, 0.5463], ["Br", "2i", 0.0951, 0.8742, 0.3181], ["Br", "2i", 0.1688, 0.2211, 0.1308], ["Br", "2i", 0.2634, 0.5865, 0.9705], ["Br", "2i", 0.3608, 0.9806, 0.785], ["Br", "2i", 0.4538, 0.3147, 0.5886]], "relaxed_in": "r²SCAN+rVV10", "starting_structure": "a guess, made by putting other elements into another crystal's structure, and relaxing or resizing it with learned potentials"}, "ground_state": {"method": "r²SCAN+rVV10", "program": "our DFT code", "energy_above_hull_meV_per_atom": 0, "magnetic_order_without_4f_moments": "none"}, "notes_on_the_results": {"notes": ["In 10²¹ V/m², Vzz comes out as +8.51 (asymmetry 0.93) at Nd1, +9.56 (asymmetry 0.91) at Nd2 and −17.5 (asymmetry 0.26) at Nd3. That isn't given as a value, since the 4f electrons are frozen as a round shell, which leaves out their own gradient.", "By Löwdin's projections, Br1's p orbital along the axis of Vzz holds 1.73 electrons, and the two across it 1.83 each on average; Br3's p orbital along the axis of Vzz holds 1.88 electrons, and the two across it 1.76 each on average; Br4's p orbital along the axis of Vzz holds 1.86 electrons, and the two across it 1.77 each on average. These counts move charge from anions to cations, so they compare only between sites with like neighbours, and to about 0.03 electron. In our tests an imbalance of under 0.2 electron followed the gradient poorly.", "Where the asymmetry is near 1, Vzz's sign and axis say little.", "The remaining notes are on the crystal's structure and ground state.", "Learned potentials relaxed some other structures of this formula and put them higher, and DFT didn't calculate them, so one may still be lower.", "At its size, the gap in r²SCAN+rVV10 is typically 20 to 40% too narrow, by our tests, and can be under half the real one."]}, "run_times": {"this_property": ["Our DFT code, r²SCAN+rVV10 single point with electric field gradients (18 atoms, 80 k-points): 10 s on 16 vCPUs (AMD EPYC).", "Our DFT code, r²SCAN+rVV10 single point (18 atoms, 80 k-points): 14 s on 16 vCPUs (AMD EPYC).", "Together these used 6.4 vCPU-minutes."]}}